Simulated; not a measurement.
{"formula": "BaNi3Si2", "space_group": "C2/m", "property": "optical response and colour of a metal", "method": {"name": "r²SCAN", "program": "dft", "known_error": "In our tests on 21 metals, its reflectance near 633 nm missed the measured one by 4 percentage points in the median, but by 19 to 28 in copper, TiN and AuAl₂, and in an earlier test by 38 in VN."}, "notes": ["The spectrum is that of independent particles, without local fields or spin–orbit coupling. The free electrons' damping isn't calculated, but taken as 0.1 eV. The transitions between bands are smeared by 0.1 eV, and their lifetimes, which would smooth peaks and dips, are left out.", "A reflectance is a flat surface's at normal incidence, and the colour is that of its mirror reflection in daylight. They and ε are means over polarisations. The film is free-standing and has that mean ε, and the sunlight is AM1.5G. The sphere is far smaller than the wavelength, and a value for a range is a mean over photon energy.", "The lowest plasmon is taken as the first energy at which ε₁ rises through zero with an ε₂ under 2, or under 5 if that zero is sharp. The strongest peak of energy loss can lie far higher. Over 8 eV ε₁ often grazes zero, so the plasmon can be many eV wide, and another zero could have counted. Its energy hasn't been tested against measurement."], "structure": {"cell": {"a": 14.784, "b": 3.877, "c": 7.917, "beta": 113.06}, "sites": [["Ba", "4i", 0.1443, 0, 0.062], ["Ni", "4i", 0.0386, 0, 0.3896], ["Ni", "4i", 0.3128, 0, 0.5498], ["Ni", "4i", 0.412, 0, 0.3698], ["Si", "4i", 0.1797, 0, 0.6324], ["Si", "4i", 0.474, 0, 0.7496]], "relaxed_in": "r²SCAN", "starting_structure": "a calculated one from the Alexandria database"}, "values": {"unscreened_plasma_energy_of_free_electrons_eV": 3.07, "least_unscreened_plasma_energy_over_polarisations_eV": 1.96, "polarisation_of_plasmon_and_onset": "in the direction in which the crystal conducts best", "lowest_plasmon_eV": 12.51, "interband_onset_eV": null, "reflectance_percent": {"450 nm": 43, "550 nm": 51, "633 nm": 56, "650 nm": 57}, "permittivity_at_633_nm": {"ε1": -4.9, "ε2": 12}, "interband_ε2": {"0.5 eV": 88, "0.75 eV": 42, "1 eV": 28, "1.25 eV": 21, "1.5 eV": 19, "2 eV": 12, "3 eV": 7.3, "5 eV": 6.2}, "plasmonic_quality_−ε1/ε2_at_633_nm": 0.4, "colour_CIELAB": {"L*": 77, "a*": 2, "b*": 9, "C*": 9}, "sunlight_absorbed_by_an_opaque_piece_percent": 42, "daylight_through_a_10_nm_film_percent": 39, "width_of_hyperbolic_range_eV": 0.0, "absorption_of_a_small_sphere_in_water_um2_per_um3": {"400 to 700 nm": 26, "700 to 1350 nm": 6.2}, "mean_interband_ε2_from_800_to_2500_nm": 34}, "ground_state": {"method": "r²SCAN", "program": "dft", "energy_above_hull_meV_per_atom": 96, "magnetic_order": "none"}, "notes_on_the_results": {"notes": ["The free electrons' plasma energy is 3.07 eV (3.9 along b, 3.1 at 5° from a and 2.0 nearly perpendicular to the ab plane). The plasmon is given for light polarised in the direction in which the crystal conducts best. That polarisation's ε₁ first rises through zero at 4.06 eV, but with an ε₂ of 5.6 that is too damped to count as a plasmon. The lowest zero that is sharp, or has little loss, is the plasmon at 12.51 eV.", "For light polarised in the direction in which the crystal conducts best, the ε₂ of the transitions between bands is already over 1 at 0.3 eV, the lowest energy that is looked at, so no onset is given. A clear window, in which it stays under 1 just above the plasmon, is looked for only where the plasmon lies under 5 eV.", "At 633 nm, by axis, ε is −7.4 + 12i along b, −7.4 + 11i at 18° from a and 0.14 + 13i at 41° from c. Depending on the polarisation, the reflectance runs from 47 to 61%, a contrast of 14 points.", "The absorption of a small sphere of it in water has no strong, clear peak between 0.5 and 5 eV, but rises to 61 μm² per μm³ by 5 eV. The sphere's plasmon needs ε₁ near −3.5 and a small ε₂.", "From 2.77 eV to 4.54 eV, ε₁ is negative for one polarisation and positive for another, and that is the widest of several such stretches. But to count as hyperbolic it has to be larger in size than ε₂ in both, and no such range is 0.05 eV wide. Within that stretch it comes nearest at 3.40 eV, where ε is −1.6 + 7.2i along b and 2.5 + 6.6i nearly perpendicular to the ab plane.", "The remaining notes are on the crystal's structure and ground state.", "Another structure of this formula, one from Alexandria in space group P6_3/mmc, lies 54 meV per atom below the crystal."]}, "run_times": {"this_property": ["r²SCAN single point with independent-particle optics (12 atoms, 324 k-points, 162-point k-mesh for the optics, 176 bands, k·p interpolation between the k-points): 61 s on 16 vCPUs (Intel Xeon)."]}}